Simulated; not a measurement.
{"film": "amorphous In–Ga–Zn oxide (In:Ga:Zn = 3:2:1)", "defect": "one added H", "series": "Added H atoms in amorphous In–Ga–Zn oxide (In:Ga:Zn = 3:2:1), from site to site", "method": "Plane-wave PAW DFT in our DFT code, at the one k-point (¼, ¼, ¼) and at the film's own fixed lattice. r²SCAN found the structures, with the middle of a smooth cutoff at 330 eV in the searches and then at 540 eV. HSE06, DD-PBE0 and HISS are single points at those structures, at 510 eV. DD-PBE0 has 1/ε∞ = 0.267 of exact exchange, by the film's calculated ε∞, and HISS is a double range-separated hybrid. An even number of electrons was relaxed without spin, and then tested for a lower magnetic state in r²SCAN, but in the hybrids only at saddles with a narrow gap. \"HSE06, relaxed\" is no single point, but has each structure converged again in HSE06. At each charge DFT relaxed starting structures about the site, and for a full shell that stayed there a learned potential proposed more. The lowest form at the site was taken, which needn't be the lowest in the cell. Where hops were searched, it then settled, step by step, into any lower minimum that it reaches with its electrons kept, either over less than 0.2 eV or, if that minimum is no hop away, by a way no higher than its lowest hop. Values are for the settled form unless they say otherwise. H was searched throughout one sphere, of radius 3.5 Å about an O, so its forms lie at different places. At +1 it's a hydroxyl. At −1 it was searched as H⁻ on metal, and separately as a hydroxyl beside two electrons that metals trap within 4.2 Å of the H, and a level takes the lower of those in each method unless it says otherwise. That second search mostly began by drawing two metals together as the O between them made way. It had no learned potential, hops or settling, so how fast its form arises is unknown, and charge 0 wasn't started from it. A formation energy has the Fermi level at the conduction edge, counts O from ½O₂ and H from ½H₂ at rest, and has Kumagai and Oba's correction for a charge's images. A level (q/q′) is the Fermi level at which those charges tie. Levels are counted from the same method's conduction edge in the perfect cell, with its atoms at rest, so a negative one is in the gap and a positive one in the band. That edge is at Γ, from a 2×2×2 mesh. Electrons that spread over more than a quarter of the atoms are the band's, and give no value. Atoms' shares and charges, lengths and harmonic wavenumbers are r²SCAN's. A free energy adds the ideal gas and three modes for each atom that comes or goes, and no other change in the film's vibrations or edges. To see whether the glass itself had relaxed, each full shell's form was undone, with any missing O put back in the best of up to 25 holes. A form one hop away wasn't, and may include such a gain. It's the end of one of the lowest few hops, and others may end lower. In, Ga and Zn count as bonded to O within 2.65, 2.35 and 2.5 Å, and to H within 2.45, 2.2 and 2.25. A bond to O is broken or made if it passes that by 0.15 Å on both sides. Coordinates are in Å from the O, the vacant site, the H or the middle of two H.", "film's_making": "The film is modelled by 8 cubic, periodic and stoichiometric cells of 174 atoms, with no surface and no hydrogen of their own. A learned potential cooled each from a melt, at 10 K/ps from 1,900 to 700 K, at no pressure. r²SCAN relaxed the cells to zero pressure, though a cube keeps a shear stress of about 1 GPa, and aged them: it put a vacancy (neutral, and +2) or a proton at each O, or a hydride beside each metal atom, relaxed, undid that and relaxed again, and kept any form that was over 0.04 eV lower with no O–O or metal–metal bond. A wider search can still find lower ones. A sputtered or ALD film isn't made so, and its structure may differ.", "known_errors": "At 34 sites r²SCAN's search was repeated with twice the effort and another seed. Of their 60 forms, 49 kept their energy within 0.05 eV. Seven came out lower, by up to 0.4 eV (about 30% of r²SCAN's gap), and four higher, by up to 0.75. Forms in five compositions were relaxed again in cells eight times as large, in r²SCAN at the lower cutoff and with no new search. Some bare vacancies then gave their electrons to the band, and fell by 0.4 to 1.5 eV (30% of r²SCAN's gap or more), so the small cell can hold forms that a film wouldn't. They were all three neutral ones whose filled level lay within 0.3 eV of the conduction edge, three of 13 from there to 0.7, and seven of nine at +1 within 0.6, but none of 13 deeper forms. With electrons kept at the defect, 39 levels moved by 0.05 eV (root mean square; 4% of that gap), and 81 formation energies by 0.06, but 20 others, in which more than five atoms move over 0.5 Å, by 0.18 (15%). At the same structures, 16 r²SCAN levels differed in VASP by 0.04 eV, and 40 formation energies by 0.07 (root mean squares; 3 and 5% of the gap). From each method's conduction edge, 29 levels lay on average 0.57 eV higher in r²SCAN than in the RPA with G₀W₀'s edge, and 0.40 higher in HSE06 (19 and 14% of G₀W₀'s gap). DD-PBE0's and HISS's differed from the RPA's by 2 and 5% of it (root mean squares), though their gaps are 17% wider. Those tests were made before the hydroxyl was searched at −1. With about twice the starts its energy stayed within 0.05 eV at 17 of 24 sites, fell at six, by up to 0.3 eV (about 25% of r²SCAN's gap), and rose at one, by 0.4. A site then also starts from the whole cell's other minima, which lowered about one in eight, by a median of 0.3 eV and up to 1.2. Others may be missed by as much. In cells eight times as large, 20 forms with two electrons trapped beside one H were relaxed again too. Five of the nine whose filled level lay over r²SCAN's conduction edge or within 0.3 eV of it gave them to the band, but none of 11 deeper ones. With their electrons kept, their levels moved by 0.05 eV (root mean square; 3% of r²SCAN's gap). With the hydroxyl, 13 r²SCAN levels differed in VASP by 0.02 eV (2% of the gap), and 11 lay on average 0.57 eV over the RPA's, HSE06's 0.36 over, DD-PBE0's 0.04 under and HISS's 0.06 over (19, 12, 1 and 2% of G₀W₀'s gap). The correction for images puts its whole charge at the H, which by a model of two point charges lowers its level by about 0.02 eV.", "lab_check": "We found no measured thermodynamic level or formation energy of this defect in an amorphous film, so those and their trends with composition are unchecked. r²SCAN and HSE06 make H a shallow donor in crystalline ZnO, In₂O₃ and β-Ga₂O₃, as H or muonium is observed to be, while DD-PBE0 and HISS put its (+1/−1) level 0.3 eV under β-Ga₂O₃'s conduction edge. In dense amorphous InGaZnO₄ each method makes the lowest H⁺ stabler than the lowest H⁻ up to the conduction edge, in all eight cells, and in HSE06 no neutral atom was stable at any of 58 sites, as measured carriers and muons imply. A hydroxyl beside two trapped electrons, which was searched after that check, is stabler than the cell's lowest H⁺ at the edge in one of them in DD-PBE0 and HISS, and in none in r²SCAN or HSE06. With no bar set, H⁻'s filled level there (at the 50 or so sites where it stood out from the valence band) was on average 27% shallower in HSE06 than a measured state that grows with H but may be OH's, and 3 to 6% deeper in HISS and DD-PBE0. Five of hydrogen's harmonic wavenumbers in crystalline ZnO and In₂O₃ were 5.3% from measured ones in r²SCAN (root mean square, with the stretches' anharmonicity taken out), which just misses our bar of 5%. HSE06's gap of amorphous InGaZnO₄ is 21% under measured ones, and DD-PBE0's and HISS's are 8 to 9% over.", "cell": {"atoms": "In36 Ga24 Zn12 O102", "side_Å": 13.07, "film's_density_g/cm³": 6.15}, "site": "cell 7, site 111, an O that was chosen at random, apart from its cell's others", "cell's_gap_eV": {"r²SCAN": 1.29, "HSE06": 2.39, "DD-PBE0": 3.25, "HISS": 3.32, "HSE06, relaxed": 2.43}, "calculated_static_permittivity_in_the_correction": 14.0, "charges": [{"charge": "+1", "starting_structures": "55, of which 15 went to another place or bonding", "hydrogen_is": "a hydroxyl", "hydrogen": [{"nearest_O_Å": 1.008, "next_O_Å": 1.63, "between_those_O_Å": 2.6, "nearest_O's_metals": "Ga at 1.99 Å (5 O), In at 2.25 Å (6 O), In at 2.28 Å (6 O)", "Bader_charge_e": 0.63}], "from_the_chosen_site_Å": 1.27, "film's_change": {"furthest_move": "O by 0.26 Å"}, "atoms_within_3.5_Å_xyz": "H 0.00 0.00 0.00; O 0.94 0.34 -0.12; O -1.21 -1.04 0.33; In 1.40 -0.78 -2.02; In 1.35 0.73 2.09; Ga 1.20 2.22 -0.72; O -0.75 1.31 2.23; Ga -1.85 -1.48 -1.36; O -0.63 -0.90 -2.57; O 1.39 -1.41 2.25; O 0.92 1.36 -2.52; In -2.45 0.00 1.81; In -0.33 -2.58 1.58; O -0.28 3.33 -0.23; O 2.10 2.53 1.04", "H's_wavenumbers_cm⁻¹": [2904, 1178, 966], "formation_energy_eV": {"r²SCAN": -1.21, "HSE06": -1.02, "DD-PBE0": -0.66, "HISS": -0.64, "HSE06, relaxed": -0.98}, "of_which_the_images'_correction_in_r²SCAN_eV": 0.11, "to_add_for_a_free_energy_eV": {"for its H, against 0.05 bar of H₂": {"100 °C": 0.43, "250 °C": 0.56}}}, {"charge": "0", "searched_without": "any start from the hydroxyl beside trapped electrons, which with one electron may be a form too, and the lowest", "starting_structures": "2, of which 2 gave electrons to the conduction band", "no_form": "r²SCAN found none here, and the hybrids weren't tried."}, {"charge": "−1", "searched_as": "H⁻ on metal", "starting_structures": "45, of which 11 went to another place or bonding and 13 gave electrons to the conduction band", "hydrogen_is": "H on metal", "hydrogen": [{"nearest_O_Å": 2.488, "its_metals": "In at 1.80 Å (5 O)", "Bader_charge_e": -0.41}], "from_the_chosen_site_Å": 3.04, "film's_change": {"furthest_move": "O by 0.97 Å", "move_over_0.5_Å": "1 O and 1 In", "bonds_broken": "1 In–O", "bonds_made": "2 In–O"}, "atoms_within_3.5_Å_xyz": "H 0.00 0.00 0.00; In 0.64 -1.49 -0.78; Ga 2.02 1.21 -0.31; O 1.56 0.45 -1.89; O -1.02 -2.27 0.51; O 1.72 1.13 1.51; O -1.19 -1.30 -2.29; Ga 0.10 1.62 2.44; In -2.61 -1.15 -0.68; Zn -0.11 0.21 -2.95; O -0.59 -0.09 2.92; O 2.68 -1.47 0.08; O -2.96 -0.02 1.02; Ga -2.79 1.73 0.45; O -1.64 2.87 -0.43; In -0.58 -2.13 2.68", "H's_wavenumbers_cm⁻¹": [1488, 833, 555], "highest_filled_Kohn–Sham_level_with_over_8%_on_H,_where_near_or_over_the_valence_edge_eV": {"r²SCAN": -1.13, "HSE06": -1.99, "DD-PBE0": -2.82, "HISS": -2.76, "HSE06, relaxed": -2.03}, "formation_energy_eV": {"r²SCAN": 1.8, "HSE06": 1.7, "DD-PBE0": 1.33, "HISS": 1.39, "HSE06, relaxed": 1.67}, "of_which_the_images'_correction_in_r²SCAN_eV": 0.1, "to_add_for_a_free_energy_eV": {"for its H, against 0.05 bar of H₂": {"100 °C": 0.29}}}, {"charge": "−1", "searched_as": "a hydroxyl beside two trapped electrons", "starting_structures": "94, of which 62 gave electrons to the conduction band, 2 trapped their charge elsewhere in the film and 3 went to another place or bonding", "hydrogen_is": "a hydroxyl", "hydrogen": [{"nearest_O_Å": 0.982, "next_O_Å": 1.95, "between_those_O_Å": 2.92, "nearest_O's_metals": "In at 2.11 Å (5 O), Ga at 2.15 Å (5 O), In at 2.33 Å (6 O)", "Bader_charge_e": 0.61}], "trapped_electrons": {"of_the_highest_filled_level": "In with 3 O has 26% (and gains 0.83 e), Ga with 4 O has 11% (and gains 0.28 e)", "closest_of_those_metals": "In–Ga at 2.67 Å, against 3.19 in the perfect film"}, "from_the_chosen_site_Å": 2.98, "film's_change": {"furthest_move": "O by 1.46 Å", "move_over_0.5_Å": "3 O, 1 Ga and 1 In", "bonds_broken": "4 In–O and 1 Ga–O", "bonds_made": "3 In–O and 1 Ga–O"}, "atoms_within_3.5_Å_xyz": "H 0.00 0.00 0.00; O -0.88 -0.04 0.44; O 1.88 -0.04 -0.53; O -0.66 0.70 -2.15; Ga -1.85 -0.52 -1.41; Ga 1.91 -1.26 0.90; In -1.44 1.91 1.02; O 0.56 -2.43 1.16; O -1.70 -2.25 -0.77; In -1.57 -2.07 1.36; O 1.90 -0.11 2.33; O -0.10 1.67 2.65; Ga 2.66 1.73 -0.83; In 1.98 2.06 1.72; Zn 0.17 -0.18 3.36; O -3.31 0.55 -0.94; O -0.80 3.39 -0.24", "H's_wavenumbers_cm⁻¹": [3413, 1020, 885], "trapped_electrons'_Kohn–Sham_level_eV": {"r²SCAN": -0.33, "HSE06": -0.92, "DD-PBE0": -1.7, "HISS": -1.47, "HSE06, relaxed": -1.08}, "formation_energy_eV": {"r²SCAN": 0.88, "HSE06": 0.6, "DD-PBE0": 0.23, "HISS": 0.23, "HSE06, relaxed": 0.49}, "of_which_the_images'_correction_in_r²SCAN_eV": 0.06, "to_add_for_a_free_energy_eV": {"for its H, against 0.05 bar of H₂": {"100 °C": 0.45}}, "relaxed_at_+1,_in_r²SCAN_at_the_lower_cutoff": {"over_the_form_given_at_+1_eV": 0.78, "film's_furthest_atom_from_its_first_place_Å": 0.52}}], "level_(+1/−1)_from_the_conduction_edge_eV": {"r²SCAN": 1.05, "HSE06": 0.81, "DD-PBE0": 0.44, "HISS": 0.43, "HSE06, relaxed": 0.73}, "that_level_with_each_form_at_−1_eV": {"searched as H⁻ on metal": {"r²SCAN": 1.5, "HSE06": 1.36, "DD-PBE0": 0.99, "HISS": 1.01, "HSE06, relaxed": 1.33}, "searched as a hydroxyl beside two trapped electrons": {"r²SCAN": 1.05, "HSE06": 0.81, "DD-PBE0": 0.44, "HISS": 0.43, "HSE06, relaxed": 0.73}}, "stable_charge_at_the_conduction_edge,_before_any_hop": {"r²SCAN": "+1", "HSE06": "+1", "DD-PBE0": "+1", "HISS": "+1", "HSE06, relaxed": "+1"}, "those_methods_agree_on_it": true, "note_on_the_runs": "A run of rough relaxations has up to four, with the time of all and the steps of the longest.", "run_times": ["rough r²SCAN relaxations of a search, in our DFT code, 56 runs (174 to 175 atoms): 73 to 4,028 s each on 4 vCPUs (AMD EPYC, Intel Xeon).", "relaxations with a learned potential, and not DFT, 2 runs (175 atoms): 3 to 4 s each on one shared H100.", "r²SCAN relaxation and single point, in our DFT code, 3 runs (175 atoms): 171 to 343 s each on 8 vCPUs (AMD EPYC).", "single points in HSE06, DD-PBE0, HISS, with the search for lower states, in our DFT code, 3 runs (175 atoms): 41 to 55 s each on one H100.", "HSE06 relaxation and single point, in our DFT code, 2 runs (175 atoms): 34 to 36 s each on one H100.", "r²SCAN force constants by finite differences, in our DFT code, 3 runs (175 atoms): 235 to 529 s each on 8 vCPUs (AMD EPYC).", "the molecule H₂ in each method, in our DFT code (2 atoms): 179 s on 8 vCPUs (AMD EPYC).", "HSE06 relaxation and single point, in our DFT code (175 atoms): 1,201 s on 16 vCPUs (Intel Xeon Platinum 8488C).", "rough r²SCAN relaxations of a search, in our DFT code (174 atoms): 15 s on one H200.", "r²SCAN relaxation and single point, in our DFT code (174 atoms): 17 s on one H200.", "single points in HSE06, DD-PBE0, HISS, with the search for lower states, in our DFT code (174 atoms): 40 s on one H200.", "HSE06 relaxation and single point, in our DFT code (174 atoms): 29 s on one H200.", "single points in r²SCAN, HSE06, DD-PBE0, HISS, with the search for lower states, in our DFT code (174 atoms): 172 s on one H200.", "single points in HSE06, with the search for lower states, in our DFT code (174 atoms): 41 s on one H200."]}